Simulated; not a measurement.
{"formula": "La2Mg4RhCu", "space_group": "Amm2", "property": "Bader charges", "method": {"name": "r²SCAN, with Bader's analysis of the density", "program": "our DFT code", "known_error": "In our tests on over 100 crystals, our DFT code's and VASP's mean charges of an element differed by 0.01 e in the median, and by about 0.3 e at most, in perchlorates, where our DFT code's match a calculation with all the electrons."}, "notes": ["Sites are numbered by element in the order of the structure's list, and are given only where an element's atoms differ by 0.05 e or more.", "A Bader charge is not an oxidation state: in a salt it's usually smaller, and in an alloy it also counts how the atoms share the space.", "Our own script averages the atoms' charges, and gives any maximum of the density on a bond between two like atoms of a non-metal or metalloid to those atoms.", "Electrons between the atoms, as in an electride, count as an atom's unless the density has a maximum there."], "structure": {"cell": {"a": 8.22, "b": 4.409, "c": 10.252}, "sites": [["La", "2a", 0, 0, 0], ["La", "2b", 0.5, 0, 0.1098], ["Mg", "4c", 0.1944, 0, 0.7096], ["Mg", "4c", 0.3016, 0, 0.3962], ["Rh", "2a", 0, 0, 0.2579], ["Cu", "2b", 0.5, 0, 0.8238]], "relaxed_in": "r²SCAN", "starting_structure": "a calculated one from the Open Quantum Materials Database"}, "values": {"mean_charges_e": {"La": 1.09, "Mg": 0.94, "Rh": -3.34, "Cu": -2.6}, "charges_of_unlike_sites_e": {"La1": 1.12, "La2": 1.06, "Mg1": 1.07, "Mg2": 0.82}, "mean_basin_volumes_Å3": {"La": 27.1, "Mg": 12.8, "Rh": 43.4, "Cu": 36.9}}, "ground_state": {"method": "r²SCAN", "program": "our DFT code", "energy_above_hull_meV_per_atom": 0, "magnetic_order": "none"}, "run_times": {"this_property": ["Our DFT code, r²SCAN single point with Bader charges (8 atoms, 480 k-points): 50 s on 4 vCPUs (AMD EPYC)."]}}